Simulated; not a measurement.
{"formula": "LaAu2", "space_group": "P6/mmm", "property": "electron–phonon coupling and superconductivity", "method": {"name": "Harmonic phonons and their coupling to the electrons by linear response in r²SCAN, without spin–orbit coupling, and then the isotropic Eliashberg equations, with an assumed μ* of 0.13, the conventional value (arXiv:cond-mat/9604124), which we take at the phonons' root mean square energy", "program": "dft", "known_error": "In our tests on 39 superconductors it gave 0.3 to 5.5 times the measured transition temperature, and typically 1.3 times, on 20 its λ was typically 1.5 times the value inferred from experiment, and a few metals that hardly superconduct, or don't, got transitions of up to 12 K."}, "notes": ["The mesh of phonons stands for a supercell 11 Å wide. The electrons' smearing of 0.4 eV, with which the phonons were calculated, can hide a weak charge-density wave. For the sums over the Fermi surface, the phonons and their coupling were interpolated onto a much denser mesh.", "Spin–orbit coupling is left out, which may matter with Au.", "Our own script gets the gap at 0 K, which is Δ and not 2Δ, from the isotropic transition by Mitrović's fit, the coherence length from that gap, and the penetration depth from λ and the plasma energy, as means over directions for a crystal without defects."], "structure": {"cell": {"a": 4.757, "c": 3.721}, "sites": [["La", "1a", 0, 0, 0], ["Au", "2d", "1/3", "2/3", 0.5]], "relaxed_in": "r²SCAN", "starting_structure": "a calculated one from the Materials Project"}, "values": {"electron_phonon_coupling_lambda": 0.65, "lambda_by_the_element_that_moves": {"La": 0.24, "Au": 0.41}, "three_lowest_branches_share_of_lambda_percent": 55, "most_strongly_coupled_share_of_the_zone_that_gives_half_of_lambda_percent": 41, "superconducting_temperature_K": 1.2, "superconducting_temperature_at_other_mu_star_K": {"0.10": 1.7, "0.16": 0.78}, "superconducting_temperature_anisotropic_K": 1.3, "superconducting_temperature_by_mcmillans_formula_K": 1.4, "superconducting_temperature_by_allen_and_dynes_formula_K": 1.4, "superconducting_gap_meV": 0.18, "gap_spread_percent": 51, "london_penetration_depth_nm": 51, "coherence_length_nm": 400, "sommerfeld_coefficient_with_phonon_enhancement_mJ_per_K2_per_mol_of_formula_units": 8.1, "states_of_both_spins_at_fermi_level_per_eV_per_atom": 0.7, "plasma_energy_eV": 5.0, "root_mean_square_fermi_speed_1e6_m_per_s": 0.58, "coupling_weighted_logarithmic_mean_phonon_energy_meV": 5.7, "coupling_weighted_root_mean_square_phonon_energy_meV": 7.9, "lambda_times_mean_square_phonon_energy_meV2": 40, "phonon_energy_below_which_half_of_lambda_lies_meV": 5.6, "highest_phonon_energy_meV": 19}, "ground_state": {"method": "r²SCAN", "program": "dft", "energy_above_hull_meV_per_atom": 0, "magnetic_order": "none"}, "notes_on_the_results": {"notes": ["A separate calculation in PBEsol, with spin–orbit coupling, found an imaginary harmonic phonon, of 2.3i meV. So the crystal may distort, or its softest phonons may depend much on the method or the meshes, and these values may be well off.", "The anisotropic transition temperature is from equations that let the gap vary over the Fermi surface, and follow the density of states away from the Fermi level. At a quarter of that temperature, the middle 90% of the states at the Fermi level have gaps of 0.15 to 0.25 meV, a spread of 51% of their mean.", "With an eighth of the points on the mesh for the Fermi surface, λ comes out within 1%, and the transition within 0.1 K. The full mesh's density of states is within 3% of the converged one. The phonons' own mesh wasn't refined. The phonons were calculated directly at none of the wavevectors that would double the primitive cell, so an instability there could be missed.", "The remaining notes are on the crystal's structure and ground state.", "The crystal's relaxation began in space group Imma with 6 atoms in the primitive cell, and ended within 0.03 Å of the higher symmetry of space group P6/mmm."]}, "run_times": {"this_property": ["r²SCAN single point (3 atoms, 150 k-points): 3 s on 4 vCPUs (AMD EPYC).", "r²SCAN relaxation (3 atoms, 640 k-points, 5 steps): 6 s on 4 vCPUs (AMD EPYC).", "r²SCAN relaxation (3 atoms, 3,528 k-points, 5 steps): 29 s on 16 vCPUs (Intel Xeon).", "r²SCAN DFPT electron–phonon coupling with its ground state, Boltzmann resistivity and Eliashberg equations (3 atoms, 9×9×9 k-mesh, 3×3×3 q-mesh, 22×22×22 fine k- and q-mesh): 3.1 min on 16 vCPUs (AMD EPYC).", "Together these used 57 vCPU-minutes."]}}